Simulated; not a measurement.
{"formula": "Ba2YInSe5", "space_group": "Cmc2_1", "property": "lattice thermal conductivity", "of": {"temperature_K": 600}, "method": {"name": "the phonons' Boltzmann equation with three-phonon, four-phonon and isotope scattering, and wave-like tunnelling between branches, on forces from r²SCAN+rVV10", "program": "The DFT code, phono3py 4.13 and FourPhonon 1.3, with our own scripts for the force constants", "known_error": "In our test of r²SCAN near 300 K on 44 crystals that are bonded in three dimensions, it lay typically 13% above single crystals' measured values and 50% above polycrystals', and one in ten was off by a factor of 2."}, "notes": ["The conductivity is a mean over directions, for the perfect lattice as it is at 0 K, whether or not that survives to this temperature.", "The force constants were fitted to the forces in 78 randomly displaced supercells, with Born charges found by perturbation theory with r²SCAN.", "The strongest bonds set the cubic forces' share, which says little of a loosely held atom.", "The carriers' medians are weighted by the heat that each mode carries, and that of the free path needn't be the product of the other two. These medians follow whichever modes still carry the heat, so more scattering can raise them.", "The carriers' speed along a direction is only its part that way, and the figures that name no direction are of the mean.", "Branches are counted from the lowest at each wavevector.", "The phonons' mesh has 390 wavevectors, and a listed mode's share of the heat is that of all its equivalent wavevectors together. The modes nearest Γ also stand for the longer waves that the mesh misses, so their shares, and those of the lowest frequencies, depend on the mesh.", "Tunnelling between branches is in the conductivity, and is left out of the shares of the heat and of the medians.", "The grains' walls are taken to scatter every phonon. The values by axis within one grain have the bulk crystal's tunnelling.", "An element's sites are numbered in the order in which the structure lists them.", "Wavevectors q are in the reciprocal axes of the conventional cell.", "The remaining notes are on the crystal's structure and ground state.", "The gap in r²SCAN+rVV10 is typically 20 to 30% too narrow, by our tests."], "values": {"conductivity_W_per_m_K": 0.93, "conductivity_by_axis_W_per_m_K": {"a": 1.5, "b": 0.57, "c": 0.71}, "isotopically_pure_conductivity_W_per_m_K": 0.93, "conductivity_in_100_nm_grains_W_per_m_K": 0.8, "conductivity_by_axis_within_one_100_nm_grain_W_per_m_K": {"a": 1.3, "b": 0.49, "c": 0.6}, "frequency_below_which_heat_is_carried_in_100_nm_grains_cm-1": {"50%": 42, "90%": 98}, "percent_of_heat_by_the_lowest_three_branches_in_100_nm_grains": 53, "lattice_thermal_diffusivity_mm2_per_s": 0.67, "isochoric_heat_capacity_MJ_per_m3_K": 1.38, "heat_carriers": {"median_free_path_nm": 11, "median_speed_km_per_s": 1.7, "median_lifetime_ps": 5.9, "percent_of_heat_capacity_that_carries_half_the_heat": 1.3}, "heat_carriers_along_the_best_direction": {"median_speed_km_per_s": 1.3, "median_lifetime_ps": 4.8, "percent_of_heat_capacity_that_carries_half_the_heat": 1.5}, "heat_carriers_along_the_worst_direction": {"median_speed_km_per_s": 1.3, "median_lifetime_ps": 8.7, "percent_of_heat_capacity_that_carries_half_the_heat": 0.25}, "frequency_below_which_heat_is_carried_cm-1": {"50%": 36, "90%": 92}, "percent_of_heat_by_frequency_cm-1": {"0 to 20": 24, "20 to 40": 32, "40 to 60": 20, "60 to 80": 10, "80 to 100": 7, "100 to 120": 2, "120 to 140": 1, "over 140": 4}, "percent_of_heat_by_branch": {"1": 23, "2": 18, "3": 18, "4": 6, "5": 5, "6": 3, "7 to 54": 28}, "modes_that_carry_the_most_heat": [{"branch": 1, "at": "q = (1/13, 0, 1/5)", "equivalent_wavevectors": 4, "frequency_cm-1": 15, "speed_km_per_s": 1.9, "lifetime_ps": 46, "percent_of_heat": 3.0}, {"branch": 3, "at": "q = (1/13, 0, 0)", "equivalent_wavevectors": 2, "frequency_cm-1": 24, "speed_km_per_s": 3.9, "lifetime_ps": 18, "percent_of_heat": 3.0}, {"branch": 3, "at": "q = (0, 0, 1/5)", "equivalent_wavevectors": 2, "frequency_cm-1": 17, "speed_km_per_s": 3.2, "lifetime_ps": 28, "percent_of_heat": 2.5}, {"branch": 3, "at": "q = (1/13, 1/3, 0)", "equivalent_wavevectors": 4, "frequency_cm-1": 31, "speed_km_per_s": 3.5, "lifetime_ps": 8.7, "percent_of_heat": 1.9}, {"branch": 2, "at": "q = (1/13, 1/3, 1/5)", "equivalent_wavevectors": 8, "frequency_cm-1": 20, "speed_km_per_s": 1.9, "lifetime_ps": 16, "percent_of_heat": 1.8}, {"branch": 3, "at": "q = (1/13, 0, 1/5)", "equivalent_wavevectors": 4, "frequency_cm-1": 31, "speed_km_per_s": 3.8, "lifetime_ps": 7.3, "percent_of_heat": 1.8}, {"branch": 3, "at": "q = (0, 1/3, 1/5)", "equivalent_wavevectors": 4, "frequency_cm-1": 26, "speed_km_per_s": 3.1, "lifetime_ps": 10, "percent_of_heat": 1.6}, {"branch": 1, "at": "q = (1/13, 1/3, 1/5)", "equivalent_wavevectors": 8, "frequency_cm-1": 19, "speed_km_per_s": 2.0, "lifetime_ps": 13, "percent_of_heat": 1.6}], "heat_capacity_weighted_anharmonic_linewidth_percent_of_frequency": 3.4, "cubic_forces_at_classical_thermal_displacements_percent_of_harmonic": 30, "four_phonon_percent_of_heat_carrying_phonons_scattering": 12, "tunnelling_percent_of_conductivity": 20}, "structure": {"cell": {"a": 4.27, "b": 18.811, "c": 13.322}, "sites": [["Ba", "4a", 0, 0.1172, 0], ["Ba", "4a", 0, 0.1325, 0.3679], ["Y", "4a", 0, 0.2107, 0.6639], ["In", "4a", 0, 0.4482, 0.2449], ["Se", "4a", 0, 0.05, 0.6314], ["Se", "4a", 0, 0.291, 0.0238], ["Se", "4a", 0, 0.3129, 0.3127], ["Se", "4a", 0, 0.3568, 0.6813], ["Se", "4a", 0, 0.4948, 0.9163]], "relaxed_in": "r²SCAN+rVV10", "starting_structure": "a measured one from the Crystallography Open Database"}, "ground_state": {"method": "r²SCAN+rVV10", "program": "dft", "energy_above_hull_meV_per_atom": 0, "magnetic_order": "none"}, "notes_on_the_results": {"notes": ["The conductivity would be 12% higher without four-phonon scattering, and 2% lower in the relaxation-time approximation.", "Our own correction for the longest sound waves, which phono3py's mesh samples poorly, gives 10% of the conductivity.", "Tunnelling isn't calculated again for the mean values without four-phonon scattering, with one isotope of each element and in grains, but is held at 0.18 W/(m K).", "By the fitted force constants, the lowest optical mode at Γ is 39 cm⁻¹, with 50% of its kinetic energy on Se (21% on Se1 and 11% on Se2), 26% on Ba (15% on Ba2 and 11% on Ba1), 12% on In and 12% on Y; and the lowest mode of the waves that double the cell, at q = (0, 0, 1/2), is 24 cm⁻¹, moving the atoms mostly along b, with 44% of its kinetic energy on Se, 32% on Ba (18% on Ba2 and 15% on Ba1), 14% on In and 10% on Y. Under 40 cm⁻¹ the fit can be off by tens of cm⁻¹, and can hide a weak instability.", "A separate calculation of its harmonic spectrum, by frozen waves, found no imaginary mode at its own wavevectors."]}, "run_times": {"this_property": ["Drawing of randomly displaced supercells: 1 s on 4 vCPUs (AMD EPYC).", "r²SCAN+rVV10 single point, 82 runs: from 16 s (54 atoms, 4 k-points) to 82 s (90 atoms, 2×2×2 k-mesh) on 16 vCPUs, summing to 46 min.", "r²SCAN DFPT permittivity and Born charges with their ground state (18 atoms, 40 k-points, further k-points of its own for the field's response): 90 s on 16 vCPUs (AMD EPYC).", "phono3py and FourPhonon, phonon Boltzmann transport with three-phonon scattering and randomly sampled four-phonon processes, after a fit of force constants to given forces (18 atoms, 390 three-phonon q-points): 6.1 min on 16 vCPUs (AMD EPYC).", "Together these used 14 vCPU-hours."]}}